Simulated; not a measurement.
{"formula": "C7H8Cu2N16", "space_group": "P-1", "property": "magnetic ground state among collinear orders", "method": {"name": "r²SCAN+rVV10", "program": "dft", "known_error": "On insulators without a U in our tests, it told rightly whether a magnet has a net moment or is an antiferromagnet in 124 of 135, missed measured ordered moments by 0.4 μB on average, and gave an order to 9 of 22 that really have none. Its competing phases and elements may have used any of our builds. Put on one zero, their energies agreed within 0.13 meV per atom in nine of ten, but about one magnetic run in fifty ended in another state."}, "notes": ["The moments are spins alone, and a site's is that within a sphere whose radius is about 0.4 of its atom's shortest bond.", "A label such as Cu1 counts that element's sites, in the structure's order.", "r²SCAN makes azides too stable beside N₂. So an azide can seem stable though the real one would release energy by giving off N₂.", "Without a U, the gap in r²SCAN+rVV10 of a compound with moments on an open d shell can be several times too narrow."], "caution": "Some of these results are doubtful; see the notes after them.", "structure": {"cell": {"a": 7.039, "b": 9.718, "c": 11.799, "alpha": 110.93, "beta": 96.98, "gamma": 102.15}, "sites": [["Cu", "2i", 0.1176, 0.3912, 0.1891], ["Cu", "2i", 0.2393, 0.5017, 0.9835], ["C", "2i", 0.1694, 0.9494, 0.7153], ["C", "2i", 0.1837, 0.2163, 0.3603], ["C", "2i", 0.244, 0.8782, 0.8692], ["C", "2i", 0.2489, 0.614, 0.4615], ["C", "2i", 0.2809, 0.4572, 0.5548], ["C", "2i", 0.2975, 0.6093, 0.5781], ["C", "2i", 0.3209, 0.9757, 0.813], ["N", "2i", -0.0095, 0.2004, 0.6515], ["N", "2i", 0.0146, 0.8417, 0.716], ["N", "2i", 0.0347, 0.3384, 0.0051], ["N", "2i", 0.0569, 0.7973, 0.8104], ["N", "2i", 0.0574, 0.7875, 0.072], ["N", "2i", 0.0785, 0.316, 0.7309], ["N", "2i", 0.1719, 0.4405, 0.8055], ["N", "2i", 0.1509, 0.9047, 0.1433], ["N", "2i", 0.206, 0.4734, 0.3719], ["N", "2i", 0.2254, 0.3792, 0.431], ["N", "2i", 0.2714, 0.5775, 0.1703], ["N", "2i", 0.3953, 0.284, 0.1537], ["N", "2i", 0.4098, 0.6774, 0.2458], ["N", "2i", 0.4615, 0.2262, 0.682], ["N", "2i", 0.4634, 0.3108, 0.0768], ["N", "2i", 0.4762, 0.6657, 1.0063], ["H", "2i", 0.1584, 1.0007, 0.6484], ["H", "2i", 0.1926, 0.16, 0.4249], ["H", "2i", 0.2895, 0.1936, 0.3006], ["H", "2i", 0.2403, 0.7103, 0.4378], ["H", "2i", 0.3138, 0.8609, 0.9476], ["H", "2i", 0.3069, 0.3999, 0.6158], ["H", "2i", 0.3408, 0.703, 0.6677], ["H", "2i", 0.4667, 0.0543, 0.8387]], "relaxed_in": "r²SCAN+rVV10", "starting_structure": "a measured one from the Crystallography Open Database"}, "values": {"magnetic_order": "ferrimagnetic", "kind_of_order_is_decided_in_this_method": false, "net_moment_μB_per_formula_unit": 0.0, "site_moments_μB": {"Cu1": 0.6, "Cu2": -0.53, "N1": -0.04, "N4": 0.04, "N7": -0.03, "N9": 0.05, "N12": -0.04}, "list_of_orders": [{"order": "spins opposed in none of the Cu1–Cu2 pairs at 3.08 Å, all of the Cu2–Cu2 pairs at 3.42 Å, none at 3.68 Å and all of the Cu1–Cu1 pairs at 7.01 Å", "energy_meV_per_magnetic_atom": -0.2}, {"order": "spins opposed in none of the Cu1–Cu2 pairs at 3.08 Å, all of the Cu2–Cu2 pairs at 3.42 Å, none at 3.68 Å and none of the Cu1–Cu1 pairs at 7.01 Å", "energy_meV_per_magnetic_atom": -0.2}, {"order": "spins opposed in none of the Cu1–Cu2 pairs at 3.08 Å, none of the Cu2–Cu2 pairs at 3.42 Å, none at 3.68 Å and all of the Cu1–Cu1 pairs at 7.01 Å", "energy_meV_per_magnetic_atom": 0.0}, {"order": "parallel spins", "energy_meV_per_magnetic_atom": 0}, {"order": "spins opposed in all of the Cu1–Cu2 pairs at 3.08 Å, none of the Cu2–Cu2 pairs at 3.42 Å and all at 3.68 Å", "energy_meV_per_magnetic_atom": 0.2}, {"order": "the ground state's order (spins opposed in all of the Cu1–Cu2 pairs at 3.08 Å, none of the Cu2–Cu2 pairs at 3.42 Å and none at 3.68 Å)", "energy_meV_per_magnetic_atom": 0.7}]}, "ground_state": {"method": "r²SCAN+rVV10", "program": "dft", "energy_above_hull_meV_per_atom": 419}, "notes_on_the_results": {"notes": ["By their coarse meshes of k-points, the list's energies can be several meV off.", "Some of its opposed spins lie within one molecule or ion, so they may only be paired there, with no long-range order.", "Its volume ends 6% smaller than in the measured structure from which it began. The calculation leaves out thermal and zero-point expansion.", "The magnetic order is undecided, since the lowest states are too close to rank with confidence. One of them has a net moment of 1.0 μB per formula unit, and the values are for another. Spins are opposed in all of the Cu1–Cu2 pairs at 3.12 Å and in none of the Cu2–Cu2 pairs at 3.43 Å.", "No state is clearly lower than this one, of those found from 34 collinear starts. The list's distances and energies, per Cu, are from rougher runs with fewer k-points, on the structure relaxed from parallel spins. With the two compared states relaxed and with the full k-points, this state lies 1.8 meV per Cu below parallel spins. The order that is lowest in the list has no final run to set against this one, so the pattern of the opposed spins is in doubt. In the rougher runs, an opposed order at +0.4 meV per Cu has a gap in r²SCAN+rVV10 that is 0.14 eV wider than parallel spins'. The list leaves out further states, from 0.0 up."]}}